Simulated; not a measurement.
{"formula": "Nb2GaC", "space_group": "P6_3/mmc", "property": "orbital make-up of the electronic states", "method": {"name": "r²SCAN, with Löwdin's projections of the states", "program": "our DFT code", "known_error": "In our tests on 61 crystals, our DFT code and VASP agreed within 0.05 eV on a centre and 1 point on a share nine times in ten, but another choice of orbitals often changes a share by 10 to 60% of itself, and typically moves a centre by 0.1 eV, or by 0.3 for an early metal's d and 0.7 for a metal's p."}, "notes": ["Our DFT code projects the states on free atoms' orbitals, made orthogonal by Löwdin's method, and our own script averages over energy, so counts and shares are approximate.", "A shell's centre is the mean energy of the middle 80% of its filled states, over all its element's atoms, and its marks are the means around their 10% and 90% points. Its count includes its share of the bonds, so a formally empty shell has one too.", "Energies are from the Fermi level, and states are counted down to −17 eV. A shell may have gaps between its marks, so its centre is a mean and needn't be a level. Weight in a distant band can pull a mark far out, and the centre too.", "Densities of states are of both spins, and are converged to about 5%, except beside narrow peaks and in dips. Those at the Fermi level are averaged over about 0.1 eV, so beside a steep edge they take in its tail.", "The rest of the states lies in shells that aren't named, such as most elements' outer s, or in no orbital, as between the atoms. Most metals' empty p shells aren't projected on, so their neighbours' counts and shares take in part of that weight."], "structure": {"cell": {"a": 3.139, "c": 13.551}, "sites": [["Nb", "4f", "1/3", "2/3", 0.59], ["Ga", "2c", "1/3", "2/3", 0.25], ["C", "2a", 0, 0, 0]], "relaxed_in": "r²SCAN", "starting_structure": "a calculated one from the Materials Project"}, "values": {"filled_shells": {"Nb 4d": {"electrons_per_atom": 4.1, "centre_eV": -3.27, "lower_mark_eV": null, "upper_mark_eV": -0.7}, "Ga 4s": {"electrons_per_atom": 1.1, "centre_eV": -6.49, "lower_mark_eV": -8.8, "upper_mark_eV": -3.5}, "Ga 4p": {"electrons_per_atom": 2.1, "centre_eV": -2.98, "lower_mark_eV": -7.3, "upper_mark_eV": -1.3}, "C 2p": {"electrons_per_atom": 3.1, "centre_eV": -4.76, "lower_mark_eV": -6.0, "upper_mark_eV": -3.3}}, "states_at_the_fermi_level_per_eV_per_atom": 0.43, "mean_states_per_eV_per_atom_in_ranges_from_the_fermi_level": {"−1.5 to 0 eV": 0.34, "−0.3 to 0 eV": 0.46, "0 to 0.3 eV": 0.36, "0 to 1.5 eV": 0.51}, "shares_at_the_fermi_level_percent": {"Nb 4d": 85, "Ga 4p": 8, "C 2p": 4, "the rest": 2}, "states_at_the_fermi_level_per_eV_per_atom_of_its_element": {"Nb 4d": 0.74, "Ga 4s": 0.003, "Ga 4p": 0.14, "C 2p": 0.066}}, "ground_state": {"method": "r²SCAN", "program": "our DFT code", "energy_above_hull_meV_per_atom": 0, "magnetic_order": "none"}, "notes_on_the_results": {"notes": ["Part of Nb 4d lies far down, among the s bands, which pull its lower mark down to −7.8 eV, so that isn't given as a value.", "Within 1.5 eV of the Fermi level the density of states, per eV and atom and averaged over about 0.1 eV, is highest (0.69) at +0.90 eV. Within 1.5 eV of the Fermi level it is lowest (0.24) at −0.85 eV."]}, "run_times": {"this_property": ["Our DFT code, r²SCAN single point with density of states (8 atoms, 507 k-points, 2,880-point k-mesh for the density of states): 13 s on 4 vCPUs (AMD EPYC)."]}}